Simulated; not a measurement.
{"formula": "Bi2GeS4", "space_group": "R-3m", "property": "phonon spectrum", "method": {"name": "harmonic phonons by finite displacements in r²SCAN+rVV10", "program": "Our DFT code for the forces and phonopy 4.13 for the interpolation, with our own scripts for the force constants and sums", "known_error": "In our tests of r²SCAN, 11 of 136 crystals with a measured structure had an imaginary mode, and in 7 crystals whose lowest mode was at 20i to 73i cm⁻¹, VASP's lay within 9 cm⁻¹ of it."}, "notes": ["The force constants are from frozen waves at 8 distinct wavevectors, on a superlattice that is at least 15 Å across.", "The LO–TO splitting is from Born charges and ε∞ found by perturbation theory in our DFT code with r²SCAN.", "The zone's boundary is listed only where a wave doubles the cell.", "The dispersion's lines are in the reciprocal axes of the conventional cell, and run from Γ up to the wave that doubles the primitive cell. A point with * is interpolated, which is least sure for the lowest branches, and can make a real mode imaginary. At ζ = 0 the longitudinal modes have their shift for that direction.", "A negative frequency is an imaginary one.", "Wavevectors q are in the reciprocal axes of the conventional cell.", "The vibrations are calculated without spin–orbit coupling, which can shift them with such heavy atoms.", "The remaining notes are on the crystal's structure and ground state.", "The ground state's two gaps alone don't show whether spin–orbit coupling has inverted the bands.", "Without spin–orbit coupling, the gap in r²SCAN+rVV10 of a compound of Pb, Bi or Po can be far wider than the real one, as it is in PbTe and Bi₂Te₃.", "With spin–orbit coupling a gap in r²SCAN+rVV10 is usually too narrow, unless the bands are inverted, so it needn't be nearer the real one than the gap without."], "caution": "Some of these results are doubtful; see the notes after them.", "values": {"has_imaginary_modes": true, "most_imaginary_frequency_cm-1": -73, "most_imaginary_at": "q = (1/2, 0, 1/2)", "highest_frequency_cm-1": 278, "optical_frequencies_at_gamma_cm-1": [-53, -53, 33, 33, 62, 76, 76, 136, 174, 174, 210, 210, 213, 222, 222, 254, 268, 278], "frequencies_at_zone_boundary_cm-1": {"q = (1/2, 0, 1/2)": [-73, -61, 49, 52, 57, 58, 88, 99, 111, 122, 138, 156, 165, 174, 197, 209, 217, 230, 233, 250, 256], "q = (0, 1/2, 1)": [-72, -58, 50, 52, 57, 59, 89, 98, 116, 123, 140, 147, 165, 179, 205, 209, 213, 222, 235, 252, 256], "q = (0, 0, 3/2)": [-43, -43, 19, 19, 26, 32, 32, 55, 81, 81, 138, 167, 167, 216, 216, 219, 219, 254, 255, 273, 273]}, "dispersion_cm-1": {"(ζ, 0, 0)": {"ζ = 0": [-53, 0, 0, 0, 33, 33, 56, 62, 76, 136, 174, 174, 196, 210, 213, 222, 222, 254, 260, 268, 278], "ζ = 3/8*": [-57, -42, 49, 52, 55, 57, 80, 94, 108, 115, 129, 149, 156, 170, 198, 211, 219, 230, 239, 256, 261], "ζ = 1/2*": [-73, -60, 50, 52, 57, 58, 88, 99, 112, 122, 138, 154, 165, 176, 199, 209, 216, 228, 234, 250, 256], "ζ = 3/4": [-44, 10, 39, 44, 47, 61, 75, 86, 99, 119, 131, 133, 162, 173, 206, 213, 235, 241, 251, 257, 265], "ζ = 9/8*": [-35, 29, 36, 38, 40, 47, 54, 77, 95, 127, 139, 161, 168, 203, 209, 219, 221, 254, 265, 267, 272], "ζ = 3/2": [-72, -58, 50, 52, 57, 59, 89, 98, 116, 123, 140, 147, 165, 179, 205, 209, 213, 222, 235, 252, 256]}, "(ζ, ζ, 0)": {"ζ = 0": [-53, 0, 0, 0, 33, 33, 56, 62, 76, 136, 174, 174, 196, 210, 213, 222, 222, 254, 260, 268, 278], "ζ = 1/6*": [-38, 34, 37, 50, 53, 70, 71, 93, 100, 125, 128, 137, 160, 177, 191, 198, 236, 244, 249, 250, 256], "ζ = 1/4": [-66, 38, 40, 53, 60, 71, 85, 100, 109, 122, 128, 154, 161, 179, 195, 216, 221, 232, 238, 241, 245], "ζ = 1/3*": [-52, 16, 21, 50, 52, 88, 90, 107, 107, 134, 135, 137, 164, 165, 217, 217, 219, 231, 233, 241, 245], "ζ = 1/2": [-72, -58, 50, 52, 57, 59, 89, 98, 116, 123, 140, 147, 165, 179, 205, 209, 213, 222, 235, 252, 256]}, "(0, 0, ζ)": {"ζ = 0": [-53, -53, 0, 0, 0, 33, 33, 62, 76, 76, 137, 174, 174, 210, 210, 222, 222, 254, 255, 269, 278], "ζ = 3/8*": [-52, -52, 6, 6, 9, 33, 33, 61, 76, 76, 137, 173, 173, 211, 211, 222, 222, 254, 255, 270, 278], "ζ = 3/4*": [-48, -48, 12, 12, 17, 33, 33, 59, 78, 78, 138, 170, 170, 213, 213, 221, 221, 254, 255, 270, 277], "ζ = 9/8*": [-45, -45, 17, 17, 23, 32, 32, 56, 80, 80, 138, 168, 168, 215, 215, 220, 220, 254, 255, 272, 275], "ζ = 3/2": [-43, -43, 19, 19, 26, 32, 32, 55, 81, 81, 138, 167, 167, 216, 216, 219, 219, 254, 255, 273, 273]}}, "density_of_states": {"bin_width_cm-1": 20, "percent_of_modes": [1, 5, 13, 7, 7, 6, 9, 5, 7, 4, 8, 9, 11, 3], "percent_imaginary": 6.0}, "mean_frequency_cm-1": null, "zero_point_energy_meV_per_atom": null, "vibrational_entropy_J_per_K_mol_atoms": null, "isochoric_heat_capacity_J_per_K_mol_atoms": null}, "structure": {"cell": {"a": 3.959, "c": 37.547}, "sites": [["Bi", "6c", 0, 0, 0.4238], ["Ge", "3a", 0, 0, 0], ["S", "6c", 0, 0, 0.1294], ["S", "6c", 0, 0, 0.2936]], "relaxed_in": "r²SCAN+rVV10", "starting_structure": "a calculated one, made by putting other elements into a structure from the Materials Project or the Crystallography Open Database and relaxing it with the learned potential PET-OMat"}, "ground_state": {"method": "r²SCAN+rVV10", "program": "our DFT code", "energy_above_hull_meV_per_atom": 68, "magnetic_order": "none"}, "notes_on_the_results": {"notes": ["There are imaginary modes at 8 of the 8 wavevectors that were calculated. The lowest calculated mode is 73i cm⁻¹ at q = (1/2, 0, 1/2). It has 58% of its kinetic energy on Ge and 38% on S. Ge moves furthest. So the crystal would distort at 0 K, unless zero-point motion prevents it. Heat can make such a structure stable, which harmonic phonons can't show.", "The optical frequencies at Γ are without the shift of the longitudinal modes, which takes none above the highest.", "The sums over the modes don't count as values, since they need every mode to be real. With every imaginary mode, which is 6.0% of all, taken as a real one of the same size, the sums over the zone give a mean frequency of 140 cm⁻¹, a zero-point energy of 26.0 meV per atom, and at 298 K an entropy of 40.4 and a heat capacity of 23.8 J/(K·mol of atoms).", "The remaining notes are on the crystal's structure and ground state.", "Another structure of this formula, one built by analogy with a form of PbBi₂S₄, in space group Pnma, lies 9 meV per atom below the crystal."]}, "run_times": {"this_property": ["Our DFT code, r²SCAN+rVV10 single point, 9 runs (7 atoms, 128 k-points): 7 to 28 s each on 4 vCPUs (AMD EPYC), summing to 3.2 min.", "Our DFT code, r²SCAN+rVV10 single point, 46 runs: from 9 s (14 atoms, 64 k-points) to 32 s (28 atoms, 32 k-points) on 16 vCPUs (AMD EPYC), summing to 16 min.", "Our DFT code, r²SCAN DFPT permittivity and Born charges with their ground state (7 atoms, 128 k-points, 1,024-point k-mesh for the density and further k-points of its own for the field's response): 3.9 min on 4 vCPUs (Intel Xeon 6975P-C).", "phonopy, phonon spectrum and thermal properties from given force constants (7 atoms): 2 s on 4 vCPUs (AMD EPYC).", "phonopy, phonon density of states from given force constants (7 atoms): 2 s on 4 vCPUs (AMD EPYC).", "phonopy, phonon dispersion from given force constants (7 atoms): 1 s on 4 vCPUs (AMD EPYC).", "Together these used 4.8 vCPU-hours."]}}